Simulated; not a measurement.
{"formula": "KY(TeO3)2", "space_group": "Pnma", "property": "infrared spectrum", "method": {"name": "r²SCAN, from the harmonic vibrations at Γ and the Born charges", "program": "dft", "known_error": "In our tests of r²SCAN on 200 measured infrared and Raman lines of 41 crystals, half of the frequencies were within 1.6% and nine in ten within 7%, soft ones worst, but no intensity was compared with a measurement."}, "notes": ["By symmetry, the optical modes are 18Ag + 12B1g + 18B2g + 12B3g, seen in Raman spectra alone; 17B1u + 11B2u + 17B3u, seen in infrared spectra alone; and 12Au, seen in neither.", "Only a few kinds of bond are examined in naming a mode's motion, so it may also stretch others.", "The lines are at their harmonic, transverse frequencies. Stability away from Γ wasn't calculated. Intensities are areas, averaged over directions and for a mole of the formula as it's written. A relative one has the largest as 100, and is null where symmetry forbids the line. Brackets give the direction of the field that is absorbed. Only the main shares of the kinetic energy are given.", "The values leave out spin–orbit coupling.", "The remaining notes are on the crystal's structure and ground state.", "The gap in r²SCAN is typically 20 to 30% too narrow, by our tests."], "values": {"infrared_active_lines": 45, "strongest_line_cm-1": 692, "its_intensity_km_per_mol": 1779, "total_intensity_km_per_mol": 5911, "highest_polar_longitudinal_frequency_cm-1": 821, "lines": [{"frequency_cm-1": 32, "symmetry": "B2g", "relative_intensity": null, "raman_active": true, "kinetic_energy": "Te 68%, O 20%", "motion": "shifts TeO₃ groups"}, {"frequency_cm-1": 43, "symmetry": "Au", "relative_intensity": null, "raman_active": false, "kinetic_energy": "Te 45%, O 34%, Y 18%", "motion": "shifts TeO₃ groups"}, {"frequency_cm-1": 45, "symmetry": "B1g", "relative_intensity": null, "raman_active": true, "kinetic_energy": "O 44%, Te 40%, Y 15%"}, {"frequency_cm-1": 51, "symmetry": "B3u (∥ a)", "relative_intensity": 0, "raman_active": false, "kinetic_energy": "Te 58%, O 16%", "motion": "shifts TeO₃ groups"}, {"frequency_cm-1": 51, "symmetry": "B2u (∥ b)", "relative_intensity": 0, "raman_active": false, "kinetic_energy": "O 91%", "motion": "turns TeO₃ groups"}, {"frequency_cm-1": 51, "symmetry": "B3g", "relative_intensity": null, "raman_active": true, "kinetic_energy": "Te 58%, O 22%, Y 18%", "motion": "shifts TeO₃ groups"}, {"frequency_cm-1": 53, "symmetry": "Ag", "relative_intensity": null, "raman_active": true, "kinetic_energy": "Te 67%, O 26%", "motion": "shifts TeO₃ groups"}, {"frequency_cm-1": 58, "symmetry": "B3g", "relative_intensity": null, "raman_active": true, "kinetic_energy": "O 92%", "motion": "turns TeO₃ groups"}, {"frequency_cm-1": 59, "symmetry": "Au", "relative_intensity": null, "raman_active": false, "kinetic_energy": "O 45%, Te 34%, K 21%"}, {"frequency_cm-1": 63, "symmetry": "B1u (∥ c)", "relative_intensity": 1, "raman_active": false, "kinetic_energy": "Te 70%, O 25%", "motion": "shifts TeO₃ groups"}, {"frequency_cm-1": 65, "symmetry": "B2g", "relative_intensity": null, "raman_active": true, "kinetic_energy": "Te 53%, O 25%, Y 16%", "motion": "shifts TeO₃ groups"}, {"frequency_cm-1": 67, "symmetry": "Ag", "relative_intensity": null, "raman_active": true, "kinetic_energy": "Te 64%, O 17%, K 15%", "motion": "shifts TeO₃ groups"}, {"frequency_cm-1": 69, "symmetry": "B3u (∥ a)", "relative_intensity": 0, "raman_active": false, "kinetic_energy": "Te 70%, O 26%", "motion": "shifts TeO₃ groups"}, {"frequency_cm-1": 73, "symmetry": "B2u (∥ b)", "relative_intensity": 0, "raman_active": false, "kinetic_energy": "Te 50%, O 47%", "motion": "shifts TeO₃ groups"}, {"frequency_cm-1": 78, "symmetry": "Ag", "relative_intensity": null, "raman_active": true, "kinetic_energy": "Te 66%, Y 16%, O 16%", "motion": "shifts TeO₃ groups"}, {"frequency_cm-1": 80, "symmetry": "Au", "relative_intensity": null, "raman_active": false, "kinetic_energy": "O 62%, Te 27%", "motion": "turns TeO₃ groups"}, {"frequency_cm-1": 81, "symmetry": "B1u (∥ c)", "relative_intensity": 0, "raman_active": false, "kinetic_energy": "Te 52%, K 21%, O 16%", "motion": "shifts TeO₃ groups"}, {"frequency_cm-1": 89, "symmetry": "B2g", "relative_intensity": null, "raman_active": true, "kinetic_energy": "Te 73%", "motion": "shifts TeO₃ groups"}, {"frequency_cm-1": 92, "symmetry": "B1g", "relative_intensity": null, "raman_active": true, "kinetic_energy": "O 71%, Te 26%", "motion": "turns TeO₃ groups"}, {"frequency_cm-1": 95, "symmetry": "Ag", "relative_intensity": null, "raman_active": true, "kinetic_energy": "Te 48%, K 30%"}, {"frequency_cm-1": 95, "symmetry": "B3g", "relative_intensity": null, "raman_active": true, "kinetic_energy": "Te 49%, K 27%, O 18%"}, {"frequency_cm-1": 97, "symmetry": "B1g", "relative_intensity": null, "raman_active": true, "kinetic_energy": "Te 57%, O 29%"}, {"frequency_cm-1": 100, "symmetry": "B1u (∥ c)", "relative_intensity": 0, "raman_active": false, "kinetic_energy": "Te 62%, K 20%, O 16%", "motion": "shifts TeO₃ groups"}, {"frequency_cm-1": 100, "symmetry": "B2g", "relative_intensity": null, "raman_active": true, "kinetic_energy": "K 55%, Te 28%"}, {"frequency_cm-1": 103, "symmetry": "B1g", "relative_intensity": null, "raman_active": true, "kinetic_energy": "K 75%"}, {"frequency_cm-1": 106, "symmetry": "B2u (∥ b)", "relative_intensity": 2, "raman_active": false, "kinetic_energy": "K 69%, O 23%"}, {"frequency_cm-1": 109, "symmetry": "B3u (∥ a)", "relative_intensity": 2, "raman_active": false, "kinetic_energy": "K 83%"}, {"frequency_cm-1": 111, "symmetry": "B3u (∥ a)", "relative_intensity": 0, "raman_active": false, "kinetic_energy": "Te 64%, K 19%, O 15%", "motion": "shifts TeO₃ groups"}, {"frequency_cm-1": 112, "symmetry": "B2g", "relative_intensity": null, "raman_active": true, "kinetic_energy": "K 43%, Te 39%"}, {"frequency_cm-1": 113, "symmetry": "B3g", "relative_intensity": null, "raman_active": true, "kinetic_energy": "K 55%, O 24%"}, {"frequency_cm-1": 114, "symmetry": "Ag", "relative_intensity": null, "raman_active": true, "kinetic_energy": "K 68%, Te 22%"}, {"frequency_cm-1": 115, "symmetry": "B1u (∥ c)", "relative_intensity": 2, "raman_active": false, "kinetic_energy": "K 66%, Te 25%"}, {"frequency_cm-1": 119, "symmetry": "Ag", "relative_intensity": null, "raman_active": true, "kinetic_energy": "K 64%, Te 16%"}, {"frequency_cm-1": 120, "symmetry": "Au", "relative_intensity": null, "raman_active": false, "kinetic_energy": "K 57%, O 31%"}, {"frequency_cm-1": 122, "symmetry": "B1u (∥ c)", "relative_intensity": 0, "raman_active": false, "kinetic_energy": "K 71%, Te 15%"}, {"frequency_cm-1": 128, "symmetry": "B3u (∥ a)", "relative_intensity": 0, "raman_active": false, "kinetic_energy": "K 67%, Te 19%"}, {"frequency_cm-1": 128, "symmetry": "B2g", "relative_intensity": null, "raman_active": true, "kinetic_energy": "K 51%, Te 23%"}, {"frequency_cm-1": 131, "symmetry": "B3g", "relative_intensity": null, "raman_active": true, "kinetic_energy": "O 56%, Te 28%", "motion": "turns TeO₃ groups"}, {"frequency_cm-1": 131, "symmetry": "B1g", "relative_intensity": null, "raman_active": true, "kinetic_energy": "O 62%, Te 22%", "motion": "turns TeO₃ groups"}, {"frequency_cm-1": 138, "symmetry": "Au", "relative_intensity": null, "raman_active": false, "kinetic_energy": "O 79%", "motion": "turns TeO₃ groups"}, {"frequency_cm-1": 140, "symmetry": "B2u (∥ b)", "relative_intensity": 2, "raman_active": false, "kinetic_energy": "O 78%, K 16%", "motion": "turns TeO₃ groups"}, {"frequency_cm-1": 142, "symmetry": "B2g", "relative_intensity": null, "raman_active": true, "kinetic_energy": "K 37%, Te 25%, O 21%"}, {"frequency_cm-1": 156, "symmetry": "B2u (∥ b)", "relative_intensity": 6, "raman_active": false, "kinetic_energy": "O 59%, Y 26%", "motion": "turns TeO₃ groups"}, {"frequency_cm-1": 156, "symmetry": "Au", "relative_intensity": null, "raman_active": false, "kinetic_energy": "O 53%, Y 27%, Te 17%"}, {"frequency_cm-1": 157, "symmetry": "B3g", "relative_intensity": null, "raman_active": true, "kinetic_energy": "O 77%, Y 17%", "motion": "turns TeO₃ groups"}, {"frequency_cm-1": 164, "symmetry": "Ag", "relative_intensity": null, "raman_active": true, "kinetic_energy": "Y 35%, O 33%, K 17%"}, {"frequency_cm-1": 166, "symmetry": "B3u (∥ a)", "relative_intensity": 3, "raman_active": false, "kinetic_energy": "Y 55%, Te 24%, O 19%"}, {"frequency_cm-1": 168, "symmetry": "B1u (∥ c)", "relative_intensity": 1, "raman_active": false, "kinetic_energy": "O 38%, Y 36%, Te 19%"}, {"frequency_cm-1": 178, "symmetry": "B1g", "relative_intensity": null, "raman_active": true, "kinetic_energy": "O 73%, Y 19%", "motion": "turns TeO₃ groups"}, {"frequency_cm-1": 183, "symmetry": "Ag", "relative_intensity": null, "raman_active": true, "kinetic_energy": "Y 55%, O 25%, Te 20%"}, {"frequency_cm-1": 185, "symmetry": "B2g", "relative_intensity": null, "raman_active": true, "kinetic_energy": "Y 72%, O 16%"}, {"frequency_cm-1": 188, "symmetry": "B3u (∥ a)", "relative_intensity": 0, "raman_active": false, "kinetic_energy": "Y 48%, O 31%, Te 16%"}, {"frequency_cm-1": 191, "symmetry": "Au", "relative_intensity": null, "raman_active": false, "kinetic_energy": "O 91%", "motion": "turns TeO₃ groups"}, {"frequency_cm-1": 192, "symmetry": "B1u (∥ c)", "relative_intensity": 5, "raman_active": false, "kinetic_energy": "Y 63%, Te 22%"}, {"frequency_cm-1": 194, "symmetry": "B1g", "relative_intensity": null, "raman_active": true, "kinetic_energy": "O 79%, Y 18%"}, {"frequency_cm-1": 195, "symmetry": "B2u (∥ b)", "relative_intensity": 3, "raman_active": false, "kinetic_energy": "O 71%, Te 25%", "motion": "turns TeO₃ groups"}, {"frequency_cm-1": 215, "symmetry": "B3g", "relative_intensity": null, "raman_active": true, "kinetic_energy": "O 83%", "motion": "turns TeO₃ groups"}, {"frequency_cm-1": 224, "symmetry": "Au", "relative_intensity": null, "raman_active": false, "kinetic_energy": "O 43%, Y 37%, Te 20%"}, {"frequency_cm-1": 231, "symmetry": "B2u (∥ b)", "relative_intensity": 17, "raman_active": false, "kinetic_energy": "O 50%, Y 42%"}, {"frequency_cm-1": 247, "symmetry": "Ag", "relative_intensity": null, "raman_active": true, "kinetic_energy": "O 78%, Y 20%"}, {"frequency_cm-1": 256, "symmetry": "B1u (∥ c)", "relative_intensity": 0, "raman_active": false, "kinetic_energy": "O 95%", "motion": "turns TeO₃ groups"}, {"frequency_cm-1": 256, "symmetry": "B3u (∥ a)", "relative_intensity": 6, "raman_active": false, "kinetic_energy": "O 73%, Y 23%"}, {"frequency_cm-1": 260, "symmetry": "B2g", "relative_intensity": null, "raman_active": true, "kinetic_energy": "O 79%, Y 19%"}, {"frequency_cm-1": 267, "symmetry": "B1u (∥ c)", "relative_intensity": 13, "raman_active": false, "kinetic_energy": "O 62%, Y 29%"}, {"frequency_cm-1": 271, "symmetry": "B3u (∥ a)", "relative_intensity": 5, "raman_active": false, "kinetic_energy": "O 81%", "motion": "turns TeO₃ groups"}, {"frequency_cm-1": 273, "symmetry": "B3g", "relative_intensity": null, "raman_active": true, "kinetic_energy": "O 64%, Y 27%", "motion": "turns TeO₃ groups"}, {"frequency_cm-1": 274, "symmetry": "B1g", "relative_intensity": null, "raman_active": true, "kinetic_energy": "O 70%, Y 21%", "motion": "turns TeO₃ groups"}, {"frequency_cm-1": 281, "symmetry": "Ag", "relative_intensity": null, "raman_active": true, "kinetic_energy": "O 82%, Y 15%"}, {"frequency_cm-1": 287, "symmetry": "B2g", "relative_intensity": null, "raman_active": true, "kinetic_energy": "O 92%", "motion": "turns TeO₃ groups"}, {"frequency_cm-1": 301, "symmetry": "Ag", "relative_intensity": null, "raman_active": true, "kinetic_energy": "O 87%", "motion": "bends TeO₃ groups"}, {"frequency_cm-1": 310, "symmetry": "B1u (∥ c)", "relative_intensity": 3, "raman_active": false, "kinetic_energy": "O 84%", "motion": "bends TeO₃ groups"}, {"frequency_cm-1": 315, "symmetry": "B2g", "relative_intensity": null, "raman_active": true, "kinetic_energy": "O 73%", "motion": "bends TeO₃ groups"}, {"frequency_cm-1": 321, "symmetry": "B3u (∥ a)", "relative_intensity": 0, "raman_active": false, "kinetic_energy": "O 83%", "motion": "bends TeO₃ groups"}, {"frequency_cm-1": 321, "symmetry": "B2u (∥ b)", "relative_intensity": 6, "raman_active": false, "kinetic_energy": "O 97%", "motion": "bends TeO₃ groups"}, {"frequency_cm-1": 323, "symmetry": "Au", "relative_intensity": null, "raman_active": false, "kinetic_energy": "O 97%", "motion": "bends TeO₃ groups"}, {"frequency_cm-1": 338, "symmetry": "B1g", "relative_intensity": null, "raman_active": true, "kinetic_energy": "O 92%", "motion": "bends TeO₃ groups"}, {"frequency_cm-1": 341, "symmetry": "B3u (∥ a)", "relative_intensity": 4, "raman_active": false, "kinetic_energy": "O 84%", "motion": "bends TeO₃ groups"}, {"frequency_cm-1": 343, "symmetry": "B3g", "relative_intensity": null, "raman_active": true, "kinetic_energy": "O 91%", "motion": "bends TeO₃ groups"}, {"frequency_cm-1": 344, "symmetry": "B1u (∥ c)", "relative_intensity": 6, "raman_active": false, "kinetic_energy": "O 85%", "motion": "bends TeO₃ groups"}, {"frequency_cm-1": 350, "symmetry": "B2u (∥ b)", "relative_intensity": 0, "raman_active": false, "kinetic_energy": "O 87%", "motion": "bends TeO₃ groups"}, {"frequency_cm-1": 350, "symmetry": "Au", "relative_intensity": null, "raman_active": false, "kinetic_energy": "O 87%", "motion": "bends TeO₃ groups"}, {"frequency_cm-1": 356, "symmetry": "Ag", "relative_intensity": null, "raman_active": true, "kinetic_energy": "O 80%", "motion": "bends TeO₃ groups"}, {"frequency_cm-1": 356, "symmetry": "B3g", "relative_intensity": null, "raman_active": true, "kinetic_energy": "O 95%", "motion": "bends TeO₃ groups"}, {"frequency_cm-1": 362, "symmetry": "B1g", "relative_intensity": null, "raman_active": true, "kinetic_energy": "O 94%", "motion": "bends TeO₃ groups"}, {"frequency_cm-1": 362, "symmetry": "B2g", "relative_intensity": null, "raman_active": true, "kinetic_energy": "O 84%", "motion": "bends TeO₃ groups"}, {"frequency_cm-1": 378, "symmetry": "B3u (∥ a)", "relative_intensity": 30, "raman_active": false, "kinetic_energy": "O 83%", "motion": "bends TeO₃ groups"}, {"frequency_cm-1": 383, "symmetry": "Ag", "relative_intensity": null, "raman_active": true, "kinetic_energy": "O 84%", "motion": "bends TeO₃ groups"}, {"frequency_cm-1": 407, "symmetry": "B2g", "relative_intensity": null, "raman_active": true, "kinetic_energy": "O 87%", "motion": "bends TeO₃ groups"}, {"frequency_cm-1": 411, "symmetry": "B1u (∥ c)", "relative_intensity": 11, "raman_active": false, "kinetic_energy": "O 82%", "motion": "bends TeO₃ groups"}, {"frequency_cm-1": 424, "symmetry": "Ag", "relative_intensity": null, "raman_active": true, "kinetic_energy": "O 85%", "motion": "bends TeO₃ groups"}, {"frequency_cm-1": 430, "symmetry": "B3u (∥ a)", "relative_intensity": 0, "raman_active": false, "kinetic_energy": "O 88%", "motion": "bends TeO₃ groups"}, {"frequency_cm-1": 433, "symmetry": "B2g", "relative_intensity": null, "raman_active": true, "kinetic_energy": "O 83%", "motion": "bends TeO₃ groups"}, {"frequency_cm-1": 438, "symmetry": "B1u (∥ c)", "relative_intensity": 0, "raman_active": false, "kinetic_energy": "O 85%", "motion": "bends TeO₃ groups"}, {"frequency_cm-1": 690, "symmetry": "B1u (∥ c)", "relative_intensity": 37, "raman_active": false, "kinetic_energy": "O 90%", "motion": "stretches Te–O antisymmetrically"}, {"frequency_cm-1": 691, "symmetry": "B3u (∥ a)", "relative_intensity": 22, "raman_active": false, "kinetic_energy": "O 89%", "motion": "stretches Te–O antisymmetrically"}, {"frequency_cm-1": 691, "symmetry": "Ag", "relative_intensity": null, "raman_active": true, "kinetic_energy": "O 90%", "motion": "stretches Te–O antisymmetrically"}, {"frequency_cm-1": 692, "symmetry": "Au", "relative_intensity": null, "raman_active": false, "kinetic_energy": "O 88%", "motion": "stretches Te–O antisymmetrically"}, {"frequency_cm-1": 692, "symmetry": "B2u (∥ b)", "relative_intensity": 100, "raman_active": false, "kinetic_energy": "O 88%", "motion": "stretches Te–O antisymmetrically"}, {"frequency_cm-1": 694, "symmetry": "B3g", "relative_intensity": null, "raman_active": true, "kinetic_energy": "O 88%", "motion": "stretches Te–O antisymmetrically"}, {"frequency_cm-1": 698, "symmetry": "B1g", "relative_intensity": null, "raman_active": true, "kinetic_energy": "O 88%", "motion": "stretches Te–O antisymmetrically"}, {"frequency_cm-1": 703, "symmetry": "B2u (∥ b)", "relative_intensity": 2, "raman_active": false, "kinetic_energy": "O 89%", "motion": "stretches Te–O antisymmetrically"}, {"frequency_cm-1": 706, "symmetry": "Au", "relative_intensity": null, "raman_active": false, "kinetic_energy": "O 89%", "motion": "stretches Te–O antisymmetrically"}, {"frequency_cm-1": 706, "symmetry": "B1g", "relative_intensity": null, "raman_active": true, "kinetic_energy": "O 89%", "motion": "stretches Te–O antisymmetrically"}, {"frequency_cm-1": 707, "symmetry": "B3g", "relative_intensity": null, "raman_active": true, "kinetic_energy": "O 89%", "motion": "stretches Te–O antisymmetrically"}, {"frequency_cm-1": 710, "symmetry": "B2g", "relative_intensity": null, "raman_active": true, "kinetic_energy": "O 89%", "motion": "stretches Te–O antisymmetrically"}, {"frequency_cm-1": 712, "symmetry": "Ag", "relative_intensity": null, "raman_active": true, "kinetic_energy": "O 89%", "motion": "stretches Te–O antisymmetrically"}, {"frequency_cm-1": 718, "symmetry": "B1u (∥ c)", "relative_intensity": 7, "raman_active": false, "kinetic_energy": "O 91%", "motion": "stretches Te–O antisymmetrically"}, {"frequency_cm-1": 746, "symmetry": "B2g", "relative_intensity": null, "raman_active": true, "kinetic_energy": "O 90%", "motion": "stretches Te–O"}, {"frequency_cm-1": 751, "symmetry": "B3u (∥ a)", "relative_intensity": 15, "raman_active": false, "kinetic_energy": "O 93%", "motion": "stretches Te–O"}, {"frequency_cm-1": 770, "symmetry": "Ag", "relative_intensity": null, "raman_active": true, "kinetic_energy": "O 93%", "motion": "stretches Te–O symmetrically"}, {"frequency_cm-1": 784, "symmetry": "B2g", "relative_intensity": null, "raman_active": true, "kinetic_energy": "O 94%", "motion": "stretches Te–O symmetrically"}, {"frequency_cm-1": 788, "symmetry": "B3u (∥ a)", "relative_intensity": 5, "raman_active": false, "kinetic_energy": "O 93%", "motion": "stretches Te–O symmetrically"}, {"frequency_cm-1": 798, "symmetry": "B1u (∥ c)", "relative_intensity": 9, "raman_active": false, "kinetic_energy": "O 94%", "motion": "stretches Te–O symmetrically"}, {"frequency_cm-1": 805, "symmetry": "B3u (∥ a)", "relative_intensity": 0, "raman_active": false, "kinetic_energy": "O 93%", "motion": "stretches Te–O"}, {"frequency_cm-1": 807, "symmetry": "B1u (∥ c)", "relative_intensity": 2, "raman_active": false, "kinetic_energy": "O 93%", "motion": "stretches Te–O"}, {"frequency_cm-1": 807, "symmetry": "Ag", "relative_intensity": null, "raman_active": true, "kinetic_energy": "O 94%", "motion": "stretches Te–O symmetrically"}, {"frequency_cm-1": 811, "symmetry": "B2g", "relative_intensity": null, "raman_active": true, "kinetic_energy": "O 93%", "motion": "stretches Te–O"}]}, "structure": {"cell": {"a": 13.617, "b": 6.013, "c": 8.601}, "sites": [["K", "4c", 0.1277, 0.25, 0.002], ["Y", "4c", 0.4086, 0.25, 0.7882], ["Te", "4c", 0.1975, 0.25, 0.5055], ["Te", "4c", 0.4205, 0.25, 0.2205], ["O", "4c", 0.3318, 0.25, 0.5534], ["O", "4c", 0.4791, 0.25, 0.0242], ["O", "8d", 0.0099, 0.5135, 0.8065], ["O", "8d", 0.2012, 0.0106, 0.368]], "relaxed_in": "r²SCAN", "starting_structure": "a measured one from the Crystallography Open Database"}, "ground_state": {"method": "r²SCAN", "program": "dft", "energy_above_hull_meV_per_atom": 0, "magnetic_order": "none"}, "notes_on_the_results": {"notes": ["The Born charges, as means over directions and each element's atoms, are 1.26 for K, 4.25 for Y, 2.84 for Te and −1.86 for O. A line's dipole needn't follow from the mean Born charges, since their principal values run from 1.81 to 3.70 for Te and from −3.36 to −0.95 for O."]}, "run_times": {"this_property": ["r²SCAN DFPT Γ-point phonons, permittivity and Born charges with their ground state (40 atoms, 18 k-points, further k-points of its own for the field's response): 3.6 min on 16 vCPUs (Intel Xeon)."]}}